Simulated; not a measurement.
{"formula": "CsDyS4", "space_group": "P4/nbm", "property": "point defect", "of": {"defect": "interstitial H"}, "method": {"name": "HSE06 supercell at one k-point, with the atoms held where r²SCAN+rVV10 left them after a search in PBEsol, and corrected for its size", "program": "VASP 6.6.1, with our DFT code for the band gap and the permittivities, and pydefect 0.10.1 for the correction", "known_error": "Hydrogen's levels were 0.09 eV from measured ones on average in eight semiconductors."}, "notes": ["Charges from +1 to −1 were calculated, in a supercell of 48 atoms whose images lie 11.9 Å apart. There, at one mean-value k-point, away from Γ, VASP relaxed ten defect structures with PBEsol, and then, with r²SCAN+rVV10, the best at each charge that the defect held. A relaxation stops, often at its first step in the second functional, once it is predicted to gain under 4 meV more in the first or 8 meV in the second, and that gain is counted. One that runs out of steps may have up to 50 meV left. The size correction (after Kumagai and Oba) uses a static permittivity of 7.0 to 10.0 by axis.", "Only its likeliest places were calculated, so a lower one may have been missed. Only the nearest neighbours are listed, so longer bonds may be left out.", "The remaining notes are on the crystal's structure and ground state.", "Dy is calculated as trivalent, with its 4f electrons held in the core, so their moment and levels are left out. Its PAW file is pslibrary's, regenerated with an added f projector that was set by agreement with VASP.", "The gap in r²SCAN+rVV10 is typically 20 to 30% too narrow, by our tests."], "structure": {"origin_choice": 2, "cell": {"a": 5.931, "c": 8.568}, "sites": [["Cs", "2a", 0.25, 0.25, 0], ["Dy", "2b", 0.25, 0.25, 0.5], ["S", "8m", 0.1245, 0.8755, 0.3125]], "relaxed_in": "r²SCAN+rVV10", "starting_structure": "a calculated one from the Alexandria database"}, "values": {"host_band_gap_eV": 1.99, "stable_charges": [1, -1], "transition_levels": [{"charges": "+1/-1", "above_valence_band_eV": 0.43, "below_conduction_band_eV": 1.56}]}, "ground_state": {"method": "r²SCAN+rVV10", "program": "our DFT code", "energy_above_hull_meV_per_atom": 2, "magnetic_order_without_4f_moments": "none"}, "notes_on_the_results": {"notes": ["VASP then ran HSE06 on three of the defect's structures and on the perfect cell, with the atoms held. Those are the states that were stable in r²SCAN or might become so, and the hybrid hasn't tested any other charge. The valence-band top is the perfect cell's highest level, moved by r²SCAN's step from its k-point to the true top, and the gap of 2.0 eV is HSE06's by our DFT code. The 4f electrons of Dy are held in the core, so any band edge, level or trapping that they would bring is left out.", "As the Fermi level rises through the gap, the defect's charge goes from +1 to −1. (+1/−1) lies 0.43 eV above the valence-band top and 1.56 eV below the conduction-band bottom. It takes more than one electron at once (negative U), and there the charge 0 lies 0.35 eV higher by a hydrogen-like estimate.", "Counting from the valence-band top, the study from r²SCAN+rVV10's energies, in the same gap, has (+1/−1) at 0.34 eV.", "At a charge of +1, it has 1 S at 1.35 Å. At a charge of −1, it has 2 S at 1.55 Å."]}, "run_times": {"this_property": ["Our DFT code, r²SCAN single point, 2 runs (12 atoms): 5 s (36 k-points) and 10 s (150 k-points) on 4 vCPUs (AMD EPYC).", "Our DFT code, r²SCAN single point with band energies (12 atoms, 36 k-points, bands at 65 k-points): 7 s on 16 vCPUs (AMD EPYC).", "Our DFT code, r²SCAN single point with band energies, 2 runs (12 atoms): 7 s (36 k-points, bands at 17 k-points) and 8 s (64 k-points, bands at 4 k-points) on 4 vCPUs (AMD EPYC).", "Our DFT code, HSE06 single point with band energies (12 atoms, 64 k-points, bands at 1 k-point): 84 s on 16 vCPUs (AMD EPYC).", "Our DFT code, r²SCAN DFPT Γ-point phonons, permittivity and Born charges with their ground state (12 atoms, 64 k-points, 64-point k-mesh for the field's response in a reduced basis, 672-point k-mesh for the sum of the electric susceptibility): 3.4 min on 16 vCPUs (AMD EPYC).", "pydefect, finite-size charge corrections, 13 runs: 2 to 3 s each on 4 vCPUs, summing to 33 s.", "Its runs, timed or not, include those on the perfect crystal, and the semilocal search for the defect's structures."]}}